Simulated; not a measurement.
{"formula": "Zr2CoP2", "space_group": "P6_3/mmc", "property": "relaxed structure and formation energy", "method": {"name": "r²SCAN", "program": "dft", "known_error": "On magnetic metals in our tests, it missed measured formation enthalpies by 0.08 eV per atom and volumes by 2% on average. Its competing phases and elements may have used any of our builds. Put on one zero, their energies agreed within 0.13 meV per atom in nine of ten, but about one magnetic run in fifty ended in another state."}, "notes": ["A learned potential took the relaxation's first steps, and DFT finished it. No distortion of lower symmetry was looked for, except any that an order of spins or orbitals brings, so the crystal may be unstable against one.", "The hull is built from a list of measured and predicted phases of these elements, in the same method. Most of those were relaxed by a learned potential and then loosely by DFT, which in a few left the potential's cell as it was.", "In our tests the cohesive energies of 22 transition metals missed by 0.4 eV per atom on average, and a compound carries its elements' errors in proportion.", "The states at the Fermi level are averaged over about 0.1 eV.", "A label such as P1 counts that element's sites, in the structure's order.", "The formation energy is relative to ω-Zr (lower in r²SCAN than its usual form), ferromagnetic fcc Co (lower in r²SCAN than its usual form) and black P (measured enthalpies usually start from red P or else from white P, which lies higher).", "Our list of phases has no other structure of this formula, so none was compared.", "r²SCAN puts the magnetic metals Cr, Fe and Co too low in energy beside many of their compounds, so one that has been made can seem unstable, most of all where that element is among its competing phases. In our tests, the formation energies of CoSb, Co₂P, Zr₂Co, HfCo₂, FeGe, FeSi and Cr₃Si lay about 0.1 to 0.2 eV per atom above measured ones, but those of Pt's alloys with Cr or Fe (CrPt₃, FePt, FePt₃ and Fe₃Pt) lay about as far below.", "A non-collinear magnetic order, of which none was calculated, may be lower.", "r²SCAN can give a metal moments that are too large, or that the real one lacks, and can choose the wrong order."], "values": {"formation_energy_eV_per_atom": -1.284, "energy_above_hull_meV_per_atom": 24, "cohesive_energy_eV_per_atom": 5.86, "band_gap_eV": 0.0, "states_at_fermi_level_per_eV_per_atom": 0.25, "unenhanced_sommerfeld_coefficient_mJ_per_K2_per_mol_of_atoms": 0.59, "density_g_per_cm3": 6.3, "volume_Å3_per_atom": 15.98, "magnetic_order": "antiferromagnetic", "kind_of_order_is_decided_in_this_method": true, "net_moment_μB_per_formula_unit": 0.0, "dimensions_of_bonding": 3, "is_polar": false, "nearest_neighbours_Å": {"Co–P": 2.21, "Zr–P": 2.63}, "neighbours": {"Zr": "6 P (3 at 2.63 and 3 at 2.80 Å), 3 Co at 2.80 Å and 4 Zr (1 at 3.43 and 3 at 3.61 Å) [ZrP₆ octahedron, angles 86 to 93°]", "Co": "3 P at 2.21 Å and 6 Zr at 2.80 Å [CoP₃ trigonal plane]", "P1": "6 Zr at 2.63 Å", "P2": "3 Co at 2.21 Å and 6 Zr at 2.80 Å"}, "shortest_distances_of_other_pairs_Å": {"Co–Co": 3.83}, "lowest_mixture_of_other_formulas": [{"formula": "ZrCoP", "space_group": "Pnma", "share_of_atoms": 0.6, "formation_energy_eV_per_atom": -1.141, "structure_is_from": "the Materials Project"}, {"formula": "ZrP", "space_group": "P6_3/mmc", "share_of_atoms": 0.4, "formation_energy_eV_per_atom": -1.557, "structure_is_from": "the Materials Project"}], "energy_above_that_mixture_meV_per_atom": 24}, "structure": {"cell": {"a": 3.83, "c": 12.581}, "sites": [["Zr", "4f", "1/3", "2/3", 0.6135], ["Co", "2b", 0, 0, 0.25], ["P", "2a", 0, 0, 0], ["P", "2c", "1/3", "2/3", 0.25]], "relaxed_in": "r²SCAN", "before_relaxation": {"source": "a guess, made by putting other elements into another crystal's structure, and relaxing or resizing it with learned potentials", "space_group": "P6_3/mmc", "cell": {"a": 3.762, "c": 13.036}, "sites": [["Zr", "4f", "1/3", "2/3", 0.6126], ["Co", "2b", 0, 0, 0.25], ["P", "2a", 0, 0, 0], ["P", "2c", "1/3", "2/3", 0.25]]}}, "notes_on_the_results": {"notes": ["Through its 6 P, Zr shares a face with 1 Zr, edges with 9 Zr and 3 Co, and corners with 9 Zr (Zr–P–Zr 133 to 180°) and 3 Co. Through its 3 P, Co shares edges with 6 Zr, and corners with 6 Zr and 6 Co (Co–P–Co 120°).", "The relaxed crystal is itself among the listed phases, one built by analogy with a form of Zr₂NiP₂.", "Its electrons could fill whole bands, but these overlap the next by at least 0.82 eV."]}, "run_times": {"relaxation_and_ground_state": ["The learned potential PET-OMat, first guess at the structure, which DFT may not use (10 atoms): 13 s on 4 vCPUs (AMD EPYC).", "r²SCAN single point, 9 runs (10 atoms): from 8 s (243 k-points, light settings) to 33 s (676 k-points, spin-polarised) on 4 vCPUs (AMD EPYC), summing to 2.2 min.", "r²SCAN single point, 9 runs (spin-polarised): from 11 s (20 atoms, 150 k-points, light settings) to 75 s (40 atoms, 192 k-points) on 16 vCPUs (AMD EPYC), summing to 3.8 min.", "r²SCAN relaxation, 4 runs (spin-polarised): from 12 s (10 atoms, 300 k-points, 6 steps) to 2.1 min (40 atoms, 192 k-points, 4 steps) on 16 vCPUs (AMD EPYC), summing to 3.4 min.", "r²SCAN single point with band energies (20 atoms, 384 k-points, bands at 150 k-points, spin-polarised): 60 s on 16 vCPUs (AMD EPYC).", "Together these used 2.4 vCPU-hours."]}}